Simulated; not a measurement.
{"formula": "Ba2Pd3AuSb4", "space_group": "P-4m2", "property": "plasma frequency and Fermi velocity", "method": {"name": "r²SCAN+rVV10", "program": "The DFT code and BoltzTraP2 26.3.1", "known_error": "In our tests on 28 metals, its plasma frequencies missed the measured ones by 13% in the median and were mostly too high, most of all in the magnets Fe and FeSn, at 1.7 and 2.6 times the measured."}, "notes": ["BoltzTraP2 interpolated the bands from 1365 irreducible k-points. The sums over the Fermi surface are at 300 K, without spin–orbit coupling. The plasma frequency is Drude's, unscreened. All electrons are taken to have one mean free path λ, which isn't calculated. Correlations that make electrons heavier are left out."], "values": {"plasma_frequency_eV": 4.01, "rms_fermi_velocity_1e5_m_per_s": 5.9, "resistivity_times_mean_free_path_1e-16_ohm_m2": 19.2, "lowest_plasma_frequency_eV": 2.93, "highest_plasma_frequency_eV": 4.45, "resistivity_times_mean_free_path_along_best_axis_1e-16_ohm_m2": 15.9, "resistivity_times_mean_free_path_along_worst_axis_1e-16_ohm_m2": 32.8}, "structure": {"cell": {"a": 4.773, "c": 10.787}, "sites": [["Ba", "2g", 0, 0.5, 0.2452], ["Pd", "1a", 0, 0, 0], ["Pd", "2g", 0, 0.5, 0.6197], ["Au", "1b", 0.5, 0.5, 0], ["Sb", "1c", 0.5, 0.5, 0.5], ["Sb", "1d", 0, 0, 0.5], ["Sb", "2g", 0, 0.5, 0.869]], "relaxed_in": "r²SCAN+rVV10", "starting_structure": "a calculated one from the Alexandria database"}, "ground_state": {"method": "r²SCAN+rVV10", "program": "dft", "energy_above_hull_meV_per_atom": 10, "magnetic_order": "none"}, "notes_on_the_results": {"notes": ["The plasma frequency is 4.45 eV in the ab plane and 2.93 along c, with a root mean square of 4.01. On their own k-mesh, these sums have 0.44 states per eV and atom at the Fermi level.", "The resistivity times λ is 15.9 × 10⁻¹⁶ Ω m² in the ab plane and 32.8 along c, with a harmonic mean of 19.2."]}, "run_times": {"this_property": ["r²SCAN+rVV10 single point with band energies, 10 runs (10 atoms, 192 k-points): from 12 s (bands at 40 k-points) to 41 s (bands at 320 k-points) on 16 vCPUs (AMD EPYC), summing to 5.3 min.", "BoltzTraP2, band interpolation and Boltzmann transport, 5 runs (10 atoms, 5 bands): from 4 s (40 irreducible k-points) to 15 s (1,365 irreducible k-points) on 4 vCPUs (AMD EPYC), summing to 32 s.", "Together these used 87 vCPU-minutes."]}}